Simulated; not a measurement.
{"formula": "Ti8ZnC4", "space_group": "C2/m", "property": "plasma frequency and Fermi velocity", "method": {"name": "r²SCAN", "program": "The DFT code and BoltzTraP2 26.3.1", "known_error": "In our tests on 28 metals, its plasma frequencies missed the measured ones by 13% in the median and were mostly too high, most of all in the magnets Fe and FeSn, at 1.7 and 2.6 times the measured."}, "notes": ["BoltzTraP2 interpolated the bands from 334 irreducible k-points. The sums over the Fermi surface are at 300 K, without spin–orbit coupling. The plasma frequency is Drude's, unscreened. All electrons are taken to have one mean free path λ, which isn't calculated. Correlations that make electrons heavier are left out.", "The remaining notes are on the crystal's structure and ground state.", "The crystal's structure is within 0.1 Å of space group I4/m."], "values": {"plasma_frequency_eV": 2.6, "rms_fermi_velocity_1e5_m_per_s": 2.46, "resistivity_times_mean_free_path_1e-16_ohm_m2": 19.1, "lowest_plasma_frequency_eV": 2.14, "highest_plasma_frequency_eV": 3.33, "resistivity_times_mean_free_path_along_best_axis_1e-16_ohm_m2": 12.4, "resistivity_times_mean_free_path_along_worst_axis_1e-16_ohm_m2": 26.5}, "structure": {"cell": {"a": 14.93, "b": 3.112, "c": 10.547, "beta": 134.88}, "sites": [["Ti", "4i", 0.0428, 0, 0.7016], ["Ti", "4i", 0.3126, 0, 0.9597], ["Ti", "4i", 0.3521, 0, 0.6655], ["Ti", "4i", 0.3427, 0, 0.3855], ["Zn", "2a", 0, 0, 0], ["C", "4i", 0.154, 0, 0.4763], ["C", "4i", 0.3228, 0, 0.1685]], "relaxed_in": "r²SCAN", "starting_structure": "a calculated one from the Alexandria database"}, "ground_state": {"method": "r²SCAN", "program": "dft", "energy_above_hull_meV_per_atom": 44, "magnetic_order": "none"}, "notes_on_the_results": {"notes": ["The plasma frequency is 3.33 eV along b, 2.15 at 17° from c and 2.14 at 17° from the normal to the bc plane, with a root mean square of 2.60. On their own k-mesh, these sums have 0.57 states per eV and atom at the Fermi level.", "The resistivity times λ is 12.4 × 10⁻¹⁶ Ω m² along b, 25.9 at 14° from the normal to the ab plane and 26.5 at 14° from a, with a harmonic mean of 19.1."]}, "run_times": {"this_property": ["r²SCAN single point with band energies, 3 runs (13 atoms, 300 k-points): from 11 s (bands at 148 k-points) to 23 s (bands at 320 k-points) on 16 vCPUs (AMD EPYC), summing to 52 s.", "BoltzTraP2, band interpolation and Boltzmann transport, 2 runs (13 atoms, 8 bands): 3 s (148 irreducible k-points) and 3 s (334 irreducible k-points) on 4 vCPUs (AMD EPYC).", "Together these used 14 vCPU-minutes."]}}